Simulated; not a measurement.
{"formula": "Mg2AlSi", "space_group": "P2_1/m", "property": "band gap", "method": {"name": "HSE06, without phonons or spin–orbit coupling", "program": "dft", "known_error": "In our tests HSE06 closed several narrow gaps, of up to 0.3 eV, and an optical one of 0.75 eV. A zero can also be false where the real crystal has a lower symmetry."}, "caution": "The crystal's structure or ground state is in some doubt; see the notes after the results.", "structure": {"cell": {"a": 5.686, "b": 3.908, "c": 6.948, "beta": 100.29}, "sites": [["Mg", "2e", 0.1124, 0.25, 0.3772], ["Mg", "2e", 0.7182, 0.25, 0.9192], ["Al", "2e", 0.5929, 0.25, 0.3535], ["Si", "2e", 0.1988, 0.25, 0.7909]], "relaxed_in": "r²SCAN", "starting_structure": "a guess, made by putting other elements into a known structure and scaling its cell"}, "values": {"band_gap_eV": 0.0}, "ground_state": {"method": "r²SCAN", "program": "dft", "energy_above_hull_meV_per_atom": 143, "band_gap_eV": 0.0, "magnetic_order": "none"}, "notes_on_the_results": {"notes": ["The remaining notes are on the crystal's structure and ground state.", "The crystal's relaxation moved far from the starting structure."]}, "run_times": {"this_property": ["HSE06 single point with band energies (8 atoms, 120 k-points, bands at 11 k-points): 22 s on 16 vCPUs (AMD EPYC)."]}}